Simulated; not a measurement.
{"formula": "PbHgPaBr6", "space_group": "P-31c", "property": "magnetic ground state among collinear orders", "method": {"name": "r²SCAN+rVV10", "program": "dft", "known_error": "On compounds of Ce, Yb and the actinides in our tests, it told rightly whether a magnet has a net moment or is an antiferromagnet in 29 of 41, and gave moments to 30 of 43 that have no magnetic order. Its competing phases and elements may have used any of our builds. Put on one zero, their energies agreed within 0.13 meV per atom in nine of ten, but about one magnetic run in fifty ended in another state."}, "notes": ["The moments are spins alone, and a site's is that within a sphere whose radius is about 0.4 of its atom's shortest bond.", "The values with spin–orbit coupling rest on a further run, with no atom moved and the spins started along c. All the others leave it out.", "Few compounds of Pa have been made, so a missing competing phase is likelier than usual.", "A partly filled 5f shell has several states in r²SCAN, and a calculation can end in one that is up to 0.1 eV per atom above the lowest, with another gap and another ranking of the magnetic orders.", "The moments on protactinium are the spins alone, without the orbital moment, which opposes the spin and is usually as large or larger. The real moments on protactinium, and their order, may be quite different, or they may vanish.", "r²SCAN puts the filled 5f levels of protactinium too high and the empty ones too low, so the real gap may be much wider than r²SCAN's, as it was by 1.5 to 2 eV in our tests of three dioxides.", "The ground state's two gaps alone don't show whether spin–orbit coupling has inverted the bands.", "With spin–orbit coupling a gap in r²SCAN+rVV10 is usually too narrow, unless the bands are inverted, so it needn't be nearer the real one than the gap without."], "caution": "Some of these results are doubtful; see the notes after them.", "structure": {"cell": {"a": 7.673, "c": 14.142}, "sites": [["Pb", "2c", "1/3", "2/3", 0.25], ["Hg", "2b", 0, 0, 0], ["Pa", "2d", "2/3", "1/3", 0.25], ["Br", "12i", 0.0207, 0.3903, 0.6326]], "relaxed_in": "r²SCAN+rVV10", "starting_structure": "a calculated one from the Alexandria database"}, "values": {"magnetic_order": "ferromagnetic", "kind_of_order_is_decided_in_this_method": false, "net_moment_μB_per_formula_unit": 1.0, "magnetisation_T": 0.032, "site_moments_μB": {"Pa": 0.97}, "with_spin_orbit": {"sizes_of_spin_moments_μB": {"Pa": 0.9}, "net_spin_moment_μB_per_formula_unit": 0.94}, "without_it_on_the_same_k_points": {"sizes_of_spin_moments_μB": {"Pa": 0.97}, "net_spin_moment_μB_per_formula_unit": 1.0}}, "ground_state": {"method": "r²SCAN+rVV10", "program": "dft", "energy_above_hull_meV_per_atom": 92}, "notes_on_the_results": {"notes": ["The crystal's relaxation moved far from the starting structure.", "The crystal's strongest bonds, judged by their lengths, formed layers before its relaxation, and now form a three-dimensional network.", "The magnetic order is undecided, since the lowest states are too close to rank with confidence. One of them has opposed spins and no net moment, and the values are for another. The spins lie 7.7 Å or more apart and hardly couple, so they would be paramagnetic at all but the lowest temperatures.", "This is the lowest state found from 12 collinear starts. With the full k-points, and relaxed only where that promised a gain, the best other state, in which the share of Pa–Pa pairs that are opposed is none at 7.67 Å and all at 8.34 Å, lies within 0.1 meV per Pa of it."]}}